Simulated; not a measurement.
{"formula": "BaGa2H2", "space_group": "P-3m1", "property": "plasma frequency and Fermi velocity", "method": {"name": "r²SCAN", "program": "The DFT code and BoltzTraP2 26.3.1", "known_error": "In our tests on 28 metals, its plasma frequencies missed the measured ones by 13% in the median and were mostly too high, most of all in the magnets Fe and FeSn, at 1.7 and 2.6 times the measured."}, "notes": ["BoltzTraP2 interpolated the bands from 303 irreducible k-points. The sums over the Fermi surface are at 300 K, without spin–orbit coupling. The plasma frequency is Drude's, unscreened. All electrons are taken to have one mean free path λ, which isn't calculated. Correlations that make electrons heavier are left out."], "caution": "Some of these results are doubtful; see the notes after them.", "structure": {"cell": {"a": 4.513, "c": 4.96}, "sites": [["Ba", "1a", 0, 0, 0], ["Ga", "2d", "1/3", "2/3", 0.468], ["H", "2d", "1/3", "2/3", 0.131]], "relaxed_in": "r²SCAN", "starting_structure": "a measured one, of the deuterated compound, from the Crystallography Open Database"}, "values": {"plasma_frequency_eV": 1.24, "rms_fermi_velocity_1e5_m_per_s": 5.11, "resistivity_times_mean_free_path_1e-16_ohm_m2": 176, "lowest_plasma_frequency_eV": 1.01, "highest_plasma_frequency_eV": 1.34, "resistivity_times_mean_free_path_along_best_axis_1e-16_ohm_m2": 161, "resistivity_times_mean_free_path_along_worst_axis_1e-16_ohm_m2": 218}, "ground_state": {"method": "r²SCAN", "program": "dft", "energy_above_hull_meV_per_atom": 0, "magnetic_order": "none"}, "notes_on_the_results": {"notes": ["The plasma frequency is 1.34 eV in the ab plane and 1.01 along c, with a root mean square of 1.24.", "The resistivity times λ is 161 × 10⁻¹⁶ Ω m² in the ab plane and 218 along c, with a harmonic mean of 176.", "In this method it has few carriers, whose number rests on a slight overlap of the bands, so these figures are only rough."]}, "run_times": {"this_property": ["r²SCAN single point with band energies, 3 runs (5 atoms, 600 k-points): from 10 s (bands at 116 k-points) to 14 s (bands at 303 k-points) on 4 vCPUs (AMD EPYC), summing to 37 s.", "BoltzTraP2, band interpolation and Boltzmann transport, 2 runs (5 atoms, 3 bands): 8 s (116 irreducible k-points) and 8 s (303 irreducible k-points) on 4 vCPUs (AMD EPYC).", "Together these used 3.5 vCPU-minutes."]}}